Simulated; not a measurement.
{"formula": "SrCoZnP", "space_group": "P4/nmm", "property": "orbital make-up of the electronic states", "method": {"name": "r²SCAN+rVV10, with Löwdin's projections of the states", "program": "our DFT code", "known_error": "In our tests on 61 crystals, our DFT code and VASP agreed within 0.05 eV on a centre and 1 point on a share nine times in ten, but another choice of orbitals often changes a share by 10 to 60% of itself, and typically moves a centre by 0.1 eV, or by 0.3 for an early metal's d and 0.7 for a metal's p."}, "notes": ["Our DFT code projects the states on free atoms' orbitals, made orthogonal by Löwdin's method, and our own script averages over energy, so counts and shares are approximate.", "A shell's centre is the mean energy of the middle 80% of its filled states, over all its element's atoms, and its marks are the means around their 10% and 90% points. Its count includes its share of the bonds, so a formally empty shell has one too.", "In our tests against measurement (in arXiv:1505.05245 and arXiv:2007.11150), r²SCAN put the d states of Zn and Cd 1.6 to 3.2 eV too high.", "Energies are from the Fermi level, and states are counted down to −12 eV, or −17 for Zn 3d and P 3p. A shell may have gaps between its marks, so its centre is a mean and needn't be a level. Weight in a distant band can pull a mark far out, and the centre too.", "Densities of states are of both spins, and are converged to about 5%, except beside narrow peaks and in dips. Those at the Fermi level are averaged over about 0.1 eV, so beside a steep edge they take in its tail.", "The rest of the states lies in shells that aren't named, such as most elements' outer s, or in no orbital, as between the atoms. Most metals' empty p shells aren't projected on, so their neighbours' counts and shares take in part of that weight.", "The empty d shell of Sr is projected on for the shares, and not for the counts.", "The d shell of Sr is wide enough to take in part of the neighbours' states, so its weight at the Fermi level can be too high.", "The remaining notes are on the crystal's structure and ground state.", "r²SCAN puts the magnetic metals Cr, Fe and Co too low in energy beside many of their compounds, so one that has been made can seem unstable, most of all where that element is among its competing phases.", "r²SCAN+rVV10 can give a metal moments that are too large, or that the real one lacks, and can choose the wrong order."], "caution": "The crystal's structure or ground state is in some doubt; see the notes after the results.", "values": {"filled_shells": {"Co 3d": {"electrons_per_atom": 8.0, "centre_eV": -2.33, "lower_mark_eV": -4.7, "upper_mark_eV": -0.8}, "Zn 3d": {"electrons_per_atom": 10.0, "centre_eV": -7.32, "lower_mark_eV": -7.7, "upper_mark_eV": -7.0}, "P 3p": {"electrons_per_atom": 4.1, "centre_eV": -4.38, "lower_mark_eV": -6.0, "upper_mark_eV": -1.6}}, "states_at_the_fermi_level_per_eV_per_atom": 0.44, "mean_states_per_eV_per_atom_in_ranges_from_the_fermi_level": {"−1.5 to 0 eV": 0.64, "−0.3 to 0 eV": 0.43, "0 to 0.3 eV": 0.48, "0 to 1.5 eV": 0.59}, "shares_at_the_fermi_level_percent": {"Co 3d": 33, "Sr 4d": 25, "P 3p": 15, "the rest": 27}, "states_at_the_fermi_level_per_eV_per_atom_of_its_element": {"Sr 4d": 0.44, "Co 3d": 0.57, "Zn 3d": 0.006, "P 3p": 0.27}}, "structure": {"origin_choice": 2, "cell": {"a": 3.767, "c": 11.125}, "sites": [["Sr", "2c", 0.25, 0.25, 0.2434], ["Co", "2a", 0.75, 0.25, 0], ["Zn", "2b", 0.75, 0.25, 0.5], ["P", "2c", 0.25, 0.25, 0.8978]], "relaxed_in": "r²SCAN+rVV10", "starting_structure": "a calculated one from the Alexandria database"}, "ground_state": {"method": "r²SCAN+rVV10", "program": "our DFT code", "energy_above_hull_meV_per_atom": 142, "magnetic_order": "ferromagnetic", "kind_of_order_is_decided_in_this_method": false}, "notes_on_the_results": {"notes": ["Within 1.5 eV of the Fermi level the density of states, per eV and atom and averaged over about 0.1 eV, is highest (1.12) at the lower end of that range. Within 1.5 eV of the Fermi level it is lowest (0.41) at −0.25 eV.", "The remaining notes are on the crystal's structure and ground state.", "The magnetic order is undecided, since the lowest states are too close to rank with confidence."]}, "run_times": {"this_property": ["Our DFT code, r²SCAN+rVV10 single point with density of states, 2 runs (8 atoms, 400 k-points, 1,734-point k-mesh for the density of states, spin-polarised): 33 to 58 s each on 16 vCPUs (AMD EPYC).", "Of these, the runs added for the analysis of the shells (methods run: r²SCAN+rVV10) used 8.8 vCPU-minutes.", "Of these, the runs added for the analysis of the Fermi level (methods run: r²SCAN+rVV10) used 15 vCPU-minutes.", "A calculation may also rest on runs that weren't added for it."]}}